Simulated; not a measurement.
{"formula": "MgZrPd2Zn2", "space_group": "P-3m1", "property": "orbital make-up of the electronic states", "method": {"name": "r²SCAN, with Löwdin's projections of the states", "program": "our DFT code", "known_error": "In our tests on 61 crystals, our DFT code and VASP agreed within 0.05 eV on a centre and 1 point on a share nine times in ten, but another choice of orbitals often changes a share by 10 to 60% of itself, and typically moves a centre by 0.1 eV, or by 0.3 for an early metal's d and 0.7 for a metal's p."}, "notes": ["Our DFT code projects the states on free atoms' orbitals, made orthogonal by Löwdin's method, and our own script averages over energy, so counts and shares are approximate.", "A shell's centre is the mean energy of the middle 80% of its filled states, over all its element's atoms, and its marks are the means around their 10% and 90% points. Its count includes its share of the bonds, so a formally empty shell has one too.", "In our tests against measurement (in arXiv:1505.05245 and arXiv:2007.11150), r²SCAN put the d states of Zn and Cd 1.6 to 3.2 eV too high.", "Energies are from the Fermi level, and states are counted down to −12 eV, or −17 for Zr 4d and Zn 3d. A shell may have gaps between its marks, so its centre is a mean and needn't be a level. Weight in a distant band can pull a mark far out, and the centre too.", "Densities of states are of both spins, and are converged to about 5%, except beside narrow peaks and in dips. Those at the Fermi level are averaged over about 0.1 eV, so beside a steep edge they take in its tail."], "caution": "Some of these results are doubtful; see the notes after them.", "structure": {"cell": {"a": 4.376, "c": 5.994}, "sites": [["Mg", "1a", 0, 0, 0], ["Zr", "1b", 0, 0, 0.5], ["Pd", "2d", "1/3", "2/3", 0.2368], ["Zn", "2d", "1/3", "2/3", 0.7608]], "relaxed_in": "r²SCAN", "starting_structure": "a calculated one from the Alexandria database"}, "values": {"filled_shells": {"Zr 4d": {"electrons_per_atom": 3.3, "centre_eV": -2.16, "lower_mark_eV": -5.3, "upper_mark_eV": -0.2}, "Pd 4d": {"electrons_per_atom": 9.5, "centre_eV": -3.4, "lower_mark_eV": -4.8, "upper_mark_eV": -2.3}, "Zn 3d": {"electrons_per_atom": 10.0, "centre_eV": -7.35, "lower_mark_eV": -7.5, "upper_mark_eV": -7.0}}, "states_at_the_fermi_level_per_eV_per_atom": 0.65, "mean_states_per_eV_per_atom_in_ranges_from_the_fermi_level": {"−1.5 to 0 eV": 0.46, "−0.3 to 0 eV": 0.56, "0 to 0.3 eV": 0.68, "0 to 1.5 eV": 0.51}, "shares_at_the_fermi_level_percent": {"Zr 4d": 45, "Pd 4d": 13, "Zn 3d": 1, "the rest": 42}, "states_at_the_fermi_level_per_eV_per_atom_of_its_element": {"Zr 4d": 1.76, "Pd 4d": 0.25, "Zn 3d": 0.011}}, "ground_state": {"method": "r²SCAN", "program": "our DFT code", "energy_above_hull_meV_per_atom": 97, "magnetic_order": "none"}, "notes_on_the_results": {"notes": ["Within 1.5 eV of the Fermi level the density of states, per eV and atom and averaged over about 0.1 eV, is highest (0.70) at +0.20 eV. Within 1.5 eV of the Fermi level it is lowest (0.38) at −0.40 eV.", "The rest of the states lies in shells that aren't named, such as most elements' outer s, or in no orbital, as between the atoms. At the Fermi level it is so large that the named shells are a poor description. Most metals' empty p shells aren't projected on, so their neighbours' counts and shares take in part of that weight."]}, "run_times": {"this_property": ["Our DFT code, r²SCAN single point with density of states (6 atoms, 486 k-points, 3,179-point k-mesh for the density of states): 46 s on 4 vCPUs (Intel Xeon)."]}}